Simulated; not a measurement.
{"formula": "Ir2CuAl8", "space_group": "Immm", "property": "plasma frequency and Fermi velocity", "method": {"name": "r²SCAN", "program": "The DFT code and BoltzTraP2 26.3.1", "known_error": "In our tests on 28 metals, its plasma frequencies missed the measured ones by 13% in the median and were mostly too high, most of all in the magnets Fe and FeSn, at 1.7 and 2.6 times the measured."}, "notes": ["BoltzTraP2 interpolated the bands from 560 irreducible k-points. The sums over the Fermi surface are at 300 K, without spin–orbit coupling. The plasma frequency is Drude's, unscreened. All electrons are taken to have one mean free path λ, which isn't calculated. Correlations that make electrons heavier are left out."], "values": {"plasma_frequency_eV": 3.31, "rms_fermi_velocity_1e5_m_per_s": 5.92, "resistivity_times_mean_free_path_1e-16_ohm_m2": 28.7, "lowest_plasma_frequency_eV": 2.55, "highest_plasma_frequency_eV": 4.43, "resistivity_times_mean_free_path_along_best_axis_1e-16_ohm_m2": 17.0, "resistivity_times_mean_free_path_along_worst_axis_1e-16_ohm_m2": 45.8}, "structure": {"cell": {"a": 4.203, "b": 7.765, "c": 10.073}, "sites": [["Ir", "4i", 0, 0, 0.2805], ["Cu", "2a", 0, 0, 0], ["Al", "4h", 0, 0.1693, 0.5], ["Al", "4j", 0.5, 0, 0.1315], ["Al", "8l", 0, 0.2915, 0.1563]], "relaxed_in": "r²SCAN", "starting_structure": "a calculated one from the Alexandria database"}, "ground_state": {"method": "r²SCAN", "program": "dft", "energy_above_hull_meV_per_atom": 93, "magnetic_order": "none"}, "notes_on_the_results": {"notes": ["The plasma frequency is 4.43 eV along a, 2.60 along b and 2.55 along c, with a root mean square of 3.31. On their own k-mesh, these sums have 0.18 states per eV and atom at the Fermi level.", "The resistivity times λ is 17.0 × 10⁻¹⁶ Ω m² along a, 42.1 along c and 45.8 along b, with a harmonic mean of 28.7."]}, "run_times": {"this_property": ["r²SCAN single point with band energies, 5 runs (11 atoms, 288 k-points): from 6 s (bands at 98 k-points) to 32 s (bands at 320 k-points) on 16 vCPUs, summing to 66 s.", "BoltzTraP2, band interpolation and Boltzmann transport, 3 runs (11 atoms, 5 bands): from 5 s (98 irreducible k-points) to 9 s (560 irreducible k-points) on 4 vCPUs (Intel Xeon), summing to 19 s.", "Together these used 19 vCPU-minutes."]}}